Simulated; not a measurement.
{"formula": "Ag3OsCl8", "space_group": "C222", "property": "Bader charges", "method": {"name": "r²SCAN+rVV10, with Bader's analysis of the density", "program": "our DFT code", "known_error": "In our tests on over 100 crystals, our DFT code's and VASP's mean charges of an element differed by 0.01 e in the median, and by about 0.3 e at most, in perchlorates, where our DFT code's match a calculation with all the electrons."}, "notes": ["Sites are numbered by element in the order of the structure's list, and are given only where an element's atoms differ by 0.05 e or more.", "A Bader charge is not an oxidation state: in a salt it's usually smaller, and in an alloy it also counts how the atoms share the space.", "Our own script averages the atoms' charges, and gives any maximum of the density on a bond between two like atoms of a non-metal or metalloid to those atoms.", "The values leave out spin–orbit coupling.", "The remaining notes are on the crystal's structure and ground state.", "The ground state's two gaps alone don't show whether spin–orbit coupling has inverted the bands.", "Without a U, the gap in r²SCAN+rVV10 of a compound with moments on an open d shell can be several times too narrow.", "The magnetic orders were compared without spin–orbit coupling, which is strong on Os, and can change which is lowest.", "r²SCAN+rVV10 can choose the wrong magnetic order, or give one to a crystal that really has none."], "values": {"mean_charges_e": {"Ag": 0.68, "Os": 1.57, "Cl": -0.45}, "charges_of_unlike_sites_e": {"Cl1": -0.52, "Cl2": -0.42, "Cl3": -0.43}, "mean_basin_volumes_Å3": {"Ag": 18.9, "Os": 13.3, "Cl": 27.5}}, "structure": {"cell": {"a": 7.044, "b": 10.63, "c": 7.894}, "sites": [["Ag", "2a", 0, 0, 0], ["Ag", "4k", 0.25, 0.25, 0.7657], ["Os", "2d", 0, 0, 0.5], ["Cl", "4g", 0, 0.2325, 0], ["Cl", "4h", 0, 0.219, 0.5], ["Cl", "8l", 0.2345, -0.0033, 0.7063]], "relaxed_in": "r²SCAN+rVV10", "starting_structure": "a calculated one from the Alexandria database"}, "ground_state": {"method": "r²SCAN+rVV10", "program": "our DFT code", "energy_above_hull_meV_per_atom": 39, "magnetic_order": "antiferromagnetic"}, "run_times": {"this_property": ["Our DFT code, r²SCAN+rVV10 single point with Bader charges (24 atoms, 192 k-points, spin-polarised): 1.8 min on 16 vCPUs (Intel Xeon)."]}}